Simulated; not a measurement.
{"formula": "Co2ZnGe", "space_group": "Fm-3m", "property": "optical response and colour of a metal", "method": {"name": "r²SCAN", "program": "dft", "known_error": "In our tests on 21 metals, its reflectance near 633 nm missed the measured one by 4 percentage points in the median, but by 19 to 28 in copper, TiN and AuAl₂, and in an earlier test by 38 in VN."}, "notes": ["The spectrum is that of independent particles, without local fields or spin–orbit coupling. The free electrons' damping isn't calculated, but taken as 0.1 eV. The transitions between bands are smeared by 0.1 eV, and their lifetimes, which would smooth peaks and dips, are left out.", "A reflectance is a flat surface's at normal incidence, and the colour is that of its mirror reflection in daylight. They and ε are means over polarisations. The film is free-standing and has that mean ε, and the sunlight is AM1.5G. The sphere is far smaller than the wavelength, and a value for a range is a mean over photon energy.", "These are the figures of the magnetic order that is given, and can change much with that order. The plasma energy and colour can be far off if the moments are false. Its magnetic order, with its orbitals, has less symmetry than the structure, and so adds to any difference between polarisations. Domains, or warmth, would average that part out.", "The lowest plasmon is taken as the first energy at which ε₁ rises through zero with an ε₂ under 2, or under 5 if that zero is sharp. The strongest peak of energy loss can lie far higher. Over 8 eV ε₁ often grazes zero, so the plasmon can be many eV wide, and another zero could have counted. Its energy hasn't been tested against measurement.", "The remaining notes are on the crystal's structure and ground state.", "r²SCAN puts the magnetic metals Cr, Fe and Co too low in energy beside many of their compounds, so one that has been made can seem unstable, most of all where that element is among its competing phases.", "r²SCAN can give a metal moments that are too large, or that the real one lacks, and can choose the wrong order."], "caution": "The crystal's structure or ground state is in some doubt; see the notes after the results.", "structure": {"cell": {"a": 5.691}, "sites": [["Co", "8c", 0.25, 0.25, 0.25], ["Zn", "4a", 0, 0, 0], ["Ge", "4b", 0.5, 0.5, 0.5]], "relaxed_in": "r²SCAN", "starting_structure": "a calculated one from the Materials Project"}, "values": {"unscreened_plasma_energy_of_free_electrons_eV": 4.63, "polarisation_of_plasmon_and_onset": "in the direction in which the crystal conducts best", "lowest_plasmon_eV": 20.38, "interband_onset_eV": null, "reflectance_percent": {"450 nm": 42, "550 nm": 50, "633 nm": 50, "650 nm": 50}, "permittivity_at_633_nm": {"ε1": 2.6, "ε2": 18}, "interband_ε2": {"0.5 eV": 16, "0.75 eV": 20, "1 eV": 24, "1.25 eV": 22, "1.5 eV": 19, "2 eV": 18, "3 eV": 8.7, "5 eV": 12}, "colour_CIELAB": {"L*": 76, "a*": -4, "b*": 8, "C*": 9}, "sunlight_absorbed_by_an_opaque_piece_percent": 48, "daylight_through_a_10_nm_film_percent": 27, "width_of_hyperbolic_range_eV": null, "absorption_of_a_small_sphere_in_water_um2_per_um3": {"400 to 700 nm": 19, "700 to 1350 nm": 6.5}, "mean_interband_ε2_from_800_to_2500_nm": 21}, "ground_state": {"method": "r²SCAN", "program": "dft", "energy_above_hull_meV_per_atom": 50, "magnetic_order": "antiferromagnetic"}, "notes_on_the_results": {"notes": ["The free electrons' plasma energy is 4.63 eV (5.1 along a, 5.1 along b and 3.6 along c). The plasmon is given for light polarised in the direction in which the crystal conducts best. That polarisation's ε₁ first rises through zero at 1.42 eV, but with an ε₂ of 19 that is too damped to count as a plasmon. The lowest zero that is sharp, or has little loss, is the plasmon at 20.38 eV.", "Up to 8 eV, the mean ε₂ of the transitions between bands has local peaks of 24 at 1.0 eV, 12 at 4.9 eV and 19 at 6.5 eV. For light polarised in the direction in which the crystal conducts best, the ε₂ of the transitions between bands is already over 1 at 0.3 eV, the lowest energy that is looked at, so no onset is given. A clear window, in which it stays under 1 just above the plasmon, is looked for only where the plasmon lies under 5 eV.", "At 633 nm, depending on the polarisation, the reflectance runs from 49 to 52%, a contrast of 3 points.", "Between 0.5 and 5 eV, a small sphere of it in water absorbs with its most prominent peak at 3.32 eV, where its cross-section for each volume is 30 μm² per μm³ and ε is 1.6 + 7.6i for the polarisation that absorbs most. The sphere's plasmon needs ε₁ near −3.5 and a small ε₂.", "From 0.65 eV to 1.41 eV, ε₁ is negative for one polarisation and positive for another, and that is the widest of several such stretches. But to count as hyperbolic it has to be larger in size than ε₂ in both, and no such range is 0.05 eV wide. Within that stretch it comes nearest at 0.89 eV, where ε is −7.4 + 24i along a and 8.2 + 28i along c.", "The order of its spins splits polarisations that the structure makes alike, so its contrast between polarisations and any hyperbolic range may owe something to that order, and aren't given as values.", "The remaining notes are on the crystal's structure and ground state.", "In its magnetic order, a distortion strains the crystal by up to 2.1%, which is averaged out in the structure that is given."]}, "run_times": {"this_property": ["r²SCAN single point with independent-particle optics (8 atoms, 864 k-points, 51 empty bands, spin-polarised): 10 min on 4 vCPUs (AMD EPYC)."]}}